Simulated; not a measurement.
{"formula": "RbNa2BO3", "space_group": "Pmmn", "property": "doping limits", "method": {"name": "r²SCAN supercells of the charged native defects, at one k-point, corrected for their size, and set against HSE06's band edges", "program": "VASP 6.6.1, with our DFT code for the band edges and the permittivity, and pydefect 0.10.1 for the correction", "known_error": "Where two crystals' limits differed by 0.75 eV or more, the one with the lower value had reached the higher measured carrier density in 26 of 26 p-type pairs, mostly against three oxides, and 36 of 47 n-type ones, and in wide gaps the limits can be too hopeful by 0.7 eV or more."}, "notes": ["A limit is the Fermi level at which the first of these native defects costs nothing, and says nothing of whether a dopant dissolves or is shallow.", "The remaining notes are on the crystal's structure and ground state.", "The gap in r²SCAN is typically 20 to 30% too narrow, by our tests."], "caution": "Some of these results are doubtful; see the notes after them.", "values": {"host_band_gap_eV": 4.85, "p_type_limit_above_valence_band_eV": -0.43, "n_type_limit_below_conduction_band_eV": 0.71, "growth_for_these_limits": "the best for each doping", "are_only_lower_bounds": true}, "structure": {"origin_choice": 2, "cell": {"a": 5.668, "b": 6.084, "c": 5.526}, "sites": [["Rb", "2a", 0.25, 0.25, 0.1104], ["Na", "4e", 0.25, 0.5187, 0.6343], ["B", "2b", 0.25, 0.75, 0.2133], ["O", "2b", 0.25, 0.75, 0.9639], ["O", "4f", 0.5398, 0.25, 0.655]], "relaxed_in": "r²SCAN", "starting_structure": "a measured one from the Crystallography Open Database"}, "ground_state": {"method": "r²SCAN", "program": "our DFT code", "energy_above_hull_meV_per_atom": 0, "magnetic_order": "none"}, "notes_on_the_results": {"notes": ["The limits are from vacancies of Rb, Na, B and O; the vacancy of a whole BO₃ ion; interstitial Rb, Na, B and O; the antisites O on Rb, O on Na, O on B, Rb on O, Na on O and B on O. Net charges are in brackets, with any spin. With its electrons paired, each is taken at its usual charges, or, if it has none, at growing charges of both signs, up to one that is too great for it, and beyond 4 only as far as its ions' full charges lead. Unpaired electrons are tried where one of those states has a level for them. A listed state needn't be the defect's stable one anywhere in the gap, and at a high charge may include carriers that the host traps beside it. No molecular ion was calculated as an interstitial. The supercell has 56 atoms, and its images lie 10.0 Å apart. There, at one mean-value k-point, away from Γ, VASP relaxed 90 defect structures with PBEsol, and then, with r²SCAN, each defect's best at each charge that it held. A relaxation stops, often at its first step in the second functional, once it is predicted to gain under 4 meV more in the first or 8 meV in the second, and that gain is counted. One that runs out of steps may have up to 50 meV left. The size correction (after Kumagai and Oba) uses a static permittivity of 6.0 to 7.1 by axis.", "Aligned by the mean electrostatic potential, HSE06's valence-band top lies 0.83 eV below r²SCAN's, and its conduction-band bottom 0.16 eV above r²SCAN's, whose gap is 3.86 eV with the supercell's settings. The chemical potentials are bounded by the crystal's competing phases, calculated in our DFT code with r²SCAN at 0 K, and by O₂ at 1000 K and 1 bar, with free energies from CODATA and the NIST-JANAF tables. Any lower form of its own formula is ignored.", "p-type limit: −0.43 eV, counted from the valence-band top into the gap, and so inside the band. Only with the Fermi level there would the O vacancy (2+) cost nothing. In a gap this wide, the error in that edge leaves it open whether p-type doping is hindered. This is in the growth that favours p-type doping most, with chemical potentials, counted from the elements at 0 K, of −2.05 eV for Rb, −2.06 eV for Na, −5.51 eV for B and −1.10 eV for O, in equilibrium with O₂ gas at 1000 K and 1 bar, solid Na₃BO₃ from the Materials Project and solid RbBO₂ from the Materials Project.", "In that growth, with the Fermi level at the valence-band top, the formation energies, in the order in which the donors would pin it, are 0.86 eV for the O vacancy (2+), 2.06 eV for the BO₃ vacancy (3+), 0.75 eV for interstitial Na (+), 3.12 eV for Na on O (3+), 3.18 eV for interstitial B (3+), 3.68 eV for Rb on O (3+), 2.73 eV for the BO₃ vacancy (2+, spin 1/2), 4.17 eV for Na on O (2+, spin 1/2), 4.83 eV for interstitial B (2+, spin 1/2), 5.19 eV for Rb on O (2+, spin 1/2), 2.60 eV for the O vacancy (+, spin 1/2), 2.91 eV for interstitial Rb (+), 4.09 eV for O on B (+), 10.37 eV for B on O (2+, spin 1/2), 5.96 eV for Na on O (+), 7.89 eV for Rb on O (+) and 10.85 eV for B on O (+). Around the O vacancy (2+), its nearest B (at first 1.40 Å away) moves about 0.5 Å outwards.", "n-type limit: 0.71 eV, counted from the conduction-band bottom into the gap. With the Fermi level there, the Rb vacancy (−) costs nothing. This is in the growth that favours n-type doping most, with chemical potentials, counted from the elements at 0 K, of 0.00 eV for Rb, −0.01 eV for Na, −0.14 eV for B and −4.94 eV for O, in equilibrium with elemental Rb, solid Na₃BO₃ from the Materials Project and solid NaB₃ (structure by analogy).", "In that growth, with the Fermi level at the conduction-band bottom, the formation energies, in the order in which the acceptors would pin it, are −0.71 eV for the Rb vacancy (−), −0.57 eV for the Na vacancy (−), 1.07 eV for O on Rb (3−), 2.37 eV for O on Na (3−), 2.09 eV for interstitial O (2−), 2.47 eV for O on Rb (2−, spin 1/2), 4.49 eV for the B vacancy (3−), 3.42 eV for O on Na (2−, spin 1/2), 3.67 eV for B on O (2−, spin 1/2), 5.93 eV for B on O (3−), 5.14 eV for the B vacancy (2−, spin 1/2), 3.20 eV for B on O (−), 9.78 eV for O on B (3−), 3.61 eV for interstitial O (−, spin 1/2), 11.63 eV for Rb on O (3−), 4.90 eV for O on Rb (−), 10.05 eV for O on B (2−, spin 1/2), 5.22 eV for O on Na (−), 5.24 eV for Na on O (−), 7.06 eV for Rb on O (−) and 11.87 eV for O on B (−). Where a defect costs more at a greater charge, by these energies it never takes that charge with the Fermi level in the gap. For a lower form of O on B (3−) and O on B (5−) there is only a rough estimate from PBEsol, by which each would pin the Fermi level later. Around the Rb vacancy (−), its 8 nearest O (at first 2.86 to 3.43 Å away) move about 0.05 Å outwards, its 4 nearest B (at first 3.09 to 3.35 Å away) move about 0.05 Å outwards, and its 8 nearest Na (at first 3.10 to 3.46 Å away) move about 0.15 Å inwards.", "HSE06 often falls short in a gap this wide. DD-RSH-CAM, a hybrid whose exact exchange follows the crystal's screening in r²SCAN, puts the band edges 7.6 eV apart, by our DFT code and without spin–orbit coupling. In oxides that is often 0.5 eV or more too wide. With its edges in place of HSE06's, the same defects would give a p-type limit of 1.57 eV and an n-type limit of 1.47 eV. That can't be trusted across so large a difference, but the limits from HSE06 are probably too hopeful.", "O on Rb (+), O on Na (+), O on B (3+), O on B (2+) and B on O (3+) are left out, since each doesn't hold that charge here, and takes electrons from the valence band or from distant atoms. Rb on O (2−), Na on O (3−) and Na on O (2−) are left out, since each doesn't hold that charge here, and gives electrons to the conduction band or to distant atoms. Whether a defect holds a charge was tested only in PBEsol or r²SCAN, so a state that is left out might be held with the Fermi level between r²SCAN's band edge and HSE06's. The p-type limit lies beyond r²SCAN's own band edge, so such a state could pin the Fermi level sooner. A hole or an electron in a wide orbital that is made of a band's own states is taken to move with that band's edge from r²SCAN to HSE06. The formation energies above include that change, which is 0.32 eV for Rb on O (3−) and 0.32 eV for B on O (3−).", "A self-trapped hole in the perfect crystal, which isn't counted here, costs nothing with the Fermi level 0.66 eV above the valence-band top, so by this method it pins the Fermi level there first."]}, "run_times": {"this_property": ["Our DFT code, r²SCAN single point (14 atoms, 54 k-points): 8 s on 4 vCPUs (AMD EPYC).", "Our DFT code, HSE06 single point (14 atoms, 36 k-points): 22 s on 16 vCPUs (AMD EPYC).", "Our DFT code, r²SCAN single point with band energies (14 atoms, 108 k-points, bands at 4 k-points): 9 s on 4 vCPUs (AMD EPYC).", "Our DFT code, r²SCAN DFPT Γ-point phonons, permittivity and Born charges with their ground state (14 atoms, 54 k-points, further k-points of its own for the field's response): 25 s on 16 vCPUs (AMD EPYC).", "pydefect, finite-size charge corrections, 128 runs: 1 to 4 s each on 4 vCPUs, summing to 5.2 min.", "Our DFT code, r²SCAN DFPT permittivity and Born charges with their ground state (14 atoms, 54 k-points, further k-points of its own for the field's response): 11 s on 16 vCPUs (AMD EPYC).", "Our DFT code, RPA@r²SCAN dielectric matrix at one q-point with its ground state (14 atoms, 2 k-points, 795 empty bands, 150 eV screening cutoff): 14 s on 16 vCPUs (Intel Xeon).", "Our DFT code, DD-RSH-CAM single point (14 atoms, 36 k-points): 18 s on 16 vCPUs (AMD EPYC).", "Its runs, timed or not, include those on the perfect crystal, and any on an element, but not those behind its hull of competing phases."]}}